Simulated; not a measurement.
{"formula": "AsTeS3", "space_group": "P2_1/c", "property": "electric field gradients and quadrupole couplings", "method": {"name": "r²SCAN+rVV10", "program": "dft", "known_error": "In our tests on 74 crystals, 83 quadrupole couplings of various elements lay typically 10% from the measured ones, and within 25% four times in five, though small ones can be far off."}, "notes": ["The gradients are for atoms at rest. Vzz is the tensor's principal value of largest size. A coupling is the size of eQVzz/h, for the isotope's tabulated quadrupole moment Q (Stone, IAEA, INDC(NDS)-0833, 2021). A site's number counts its element's sites in the structure's order.", "Spin–orbit coupling is left out, which can move the gradients at and beside Te. In our tests it moved some heavy elements' by next to nothing, and Bi's in Bi₂Se₃ by over half.", "The remaining notes are on the crystal's structure and ground state.", "The ground state's two gaps alone don't show whether spin–orbit coupling has inverted the bands."], "caution": "Some of these results are doubtful; see the notes after them.", "structure": {"cell": {"a": 3.569, "b": 16.459, "c": 9.016, "beta": 91.26}, "sites": [["As", "4e", 0.2515, 0.1237, 0.4737], ["Te", "4e", 0.2913, 0.5839, 0.6313], ["S", "4e", 0.2465, 0.7059, 0.9482], ["S", "4e", 0.2528, 0.029, 0.6586], ["S", "4e", 0.2747, 0.0949, 0.0657]], "relaxed_in": "r²SCAN+rVV10", "starting_structure": "a calculated one from the Alexandria database"}, "values": {"sites": {"As": {"Vzz_1e21_V_per_m2": -15.5, "asymmetry": 0.04, "Vzz_axis": "at 53° to its shortest bond (to S)", "isotope": "75As", "quadrupole_coupling_size_MHz": 116, "highest_NQR_line_MHz": 58.2}, "Te": {"Vzz_1e21_V_per_m2": -62.9, "asymmetry": 0.3}, "S1": {"Vzz_1e21_V_per_m2": -19.0, "asymmetry": 0.61, "isotope": "33S", "quadrupole_coupling_size_MHz": 31.8, "highest_NQR_line_MHz": 16.9}, "S2": {"Vzz_1e21_V_per_m2": 11.6, "asymmetry": 0.97, "isotope": "33S", "quadrupole_coupling_size_MHz": 19.4, "highest_NQR_line_MHz": 11.1}, "S3": {"Vzz_1e21_V_per_m2": 6.2, "asymmetry": 0.36, "isotope": "33S", "quadrupole_coupling_size_MHz": 10.4, "highest_NQR_line_MHz": 5.31}}}, "ground_state": {"method": "r²SCAN+rVV10", "program": "dft", "energy_above_hull_meV_per_atom": 113, "magnetic_order": "none"}, "notes_on_the_results": {"notes": ["Among the atoms of As, Vzz lies along 2 different directions.", "By Löwdin's projections, As's p orbital along the axis of Vzz holds 1.07 electrons, and the two across it 0.81 each on average. These counts move charge from anions to cations, so they compare only between sites with like neighbours, and to about 0.03 electron. In our tests such counts followed large changes of a gradient, but not always those of about 10%.", "Where the asymmetry is near 1, Vzz's sign and axis say little.", "The remaining notes are on the crystal's structure and ground state.", "In r²SCAN+rVV10, a gap as narrow as this crystal's is often half the real one, or less."]}, "run_times": {"this_property": ["r²SCAN+rVV10 single point with electric field gradients (20 atoms, 72 k-points): 16 s on 16 vCPUs (AMD EPYC).", "r²SCAN+rVV10 single point (20 atoms, 72 k-points): 20 s on 16 vCPUs (AMD EPYC).", "Together these used 9.6 vCPU-minutes."]}}